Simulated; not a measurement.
{"formula": "Ca2YMg3", "space_group": "P4/mmm", "property": "plasma frequency and Fermi velocity", "method": {"name": "r²SCAN", "program": "The DFT code and BoltzTraP2 26.3.1", "known_error": "In our tests on 28 metals, its plasma frequencies missed the measured ones by 13% in the median and were mostly too high, most of all in the magnets Fe and FeSn, at 1.7 and 2.6 times the measured."}, "notes": ["BoltzTraP2 interpolated the bands from 728 irreducible k-points. The sums over the Fermi surface are at 300 K, without spin–orbit coupling. The plasma frequency is Drude's, unscreened. All electrons are taken to have one mean free path λ, which isn't calculated. Correlations that make electrons heavier are left out.", "These are the figures of the magnetic order that is given, and can change much with that order."], "caution": "The crystal's structure or ground state is in some doubt; see the notes after the results.", "values": {"plasma_frequency_eV": 4.11, "rms_fermi_velocity_1e5_m_per_s": 5.0, "resistivity_times_mean_free_path_1e-16_ohm_m2": 15.3, "lowest_plasma_frequency_eV": 4.01, "highest_plasma_frequency_eV": 4.16, "resistivity_times_mean_free_path_along_best_axis_1e-16_ohm_m2": 15.2, "resistivity_times_mean_free_path_along_worst_axis_1e-16_ohm_m2": 15.4, "spin_polarisation_of_current_percent": -4}, "structure": {"cell": {"a": 3.886, "c": 11.934}, "sites": [["Ca", "2g", 0, 0, 0.3272], ["Y", "1a", 0, 0, 0], ["Mg", "1d", 0.5, 0.5, 0.5], ["Mg", "2h", 0.5, 0.5, 0.1556]], "relaxed_in": "r²SCAN", "starting_structure": "a calculated one from the Alexandria database"}, "ground_state": {"method": "r²SCAN", "program": "dft", "energy_above_hull_meV_per_atom": 15, "magnetic_order": "ferromagnetic", "kind_of_order_is_decided_in_this_method": false}, "notes_on_the_results": {"notes": ["The plasma frequency is 4.16 eV in the ab plane and 4.01 along c, with a root mean square of 4.11.", "The resistivity times λ is 15.4 × 10⁻¹⁶ Ω m² in the ab plane and 15.2 along c, with a harmonic mean of 15.3.", "The mean plasma frequency is 2.85 eV for the majority spin and 2.96 eV for the minority spin, which add in squares. In these sums the two spins have 0.37 and 0.41 states per eV and atom, with root-mean-square velocities of 5.05 and 4.95 × 10⁵ m/s. With one relaxation time, the current's spin polarisation is 4%, in favour of the minority spin.", "The remaining notes are on the crystal's structure and ground state.", "The magnetic order is undecided, since the lowest states are too close to rank with confidence. DFT often gives a metal weak moments that the real one lacks, so this one's may not be real."]}, "run_times": {"this_property": ["r²SCAN single point with band energies, 7 runs (6 atoms, 648 k-points, spin-polarised): from 14 s (bands at 56 k-points) to 20 s (bands at 728 k-points) on 16 vCPUs (AMD EPYC), summing to 1.9 min.", "BoltzTraP2, band interpolation and Boltzmann transport, 4 runs (6 atoms, 12 bands): from 11 s (56 irreducible k-points) to 15 s (728 irreducible k-points) on 4 vCPUs (AMD EPYC), summing to 52 s.", "Together these used 34 vCPU-minutes."]}}